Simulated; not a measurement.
{"step": "Si2H6* + Br* → SiH3SiH2* + HBr*", "face": "tetragonal MoSi₂(110)", "about": "Part of a network of reactions for the thermal atomic layer deposition of MoSi2 on itself. The slab was cut from the crystal at rev-vdW-DF2's lattice (a = 3.215, c = 7.867 Å), and is 6.8 Å thick, with its lowest 50% of atoms held and Mo and Si outermost. In rev-vdW-DF2 its surface energy is 8% above that of the lowest face that was tried, (112), at chemical potentials midway between those of the film's equilibria with its two neighbouring solids. In rev-vdW-DF2's tests of this slab with Cl, CO and an adatom, a finer k-mesh than the energies' moved an energy of adsorption by up to 0.005 eV (0.2%), a wider cell (where the site was the same) by 0.007 eV (0.3%), and more held layers by 0.04 eV (2.1%), where the percentages are of those energies' mean size. The film is taken to be this form of the crystal, though it may grow in another, or be amorphous.", "method": "Plane-wave PAW DFT in our DFT code. rev-vdW-DF2 made the structures and vibrations, from starts that learned potentials proposed, and r²SCAN+rVV10, optB88-vdW and RPBE are single points on those structures. optB88-vdW is close kin to rev-vdW-DF2, so their agreement shows little, and RPBE has no dispersion, so it binds large fragments too weakly. A star marks what is adsorbed. Each fragment is alone in its cell on a clean face, where a film that grows is crowded and rough. Energies are electronic, with no zero-point energy unless they say so. The slab is Mo28Si56, with its lowest 42 atoms held, in a cell of 1.25 nm² by 22.5 Å, with a dipole correction. Its k-mesh is 2×2 shifted for structures and 3×3 for energies, which are extrapolated from a Gaussian smearing of 0.2 eV. Each energy had a search for lower electronic states. rev-vdW-DF2's also tested for a magnet, and the other methods have spin only where it found one. Wavenumbers are with the slab held still, so by the reduced mass the stretch of a bond to one of its atoms is too low, by up to about half where that atom is much the lighter. Reactants and products are each at their lowest found, and apart, from runs that aren't among those timed here. For a metal complex that any cycle doses, a whole silane, H2, O2, O3 and N2O, that is only among the forms in which it lands from the gas. Atoms count as bonded within 1.22 times the sum of their covalent radii plus 0.1 Å, and hollows of different stacking aren't told apart.", "search": "The learned potential PET-MAD began 18 scans and 40 guesses with the bonds half made, and refined the lowest, which it also tried at 24 other places. Another learned potential climbed from 32 copies of the lowest tops. DFT tried 2 of the lowest paths, and a lower one may exist. Moves between sites and conformers are taken to be faster than the step. One calculator jumped between all these structures, which is the likely cause of any warning on its trajectory's energy.", "known_errors": ["Against 15 barriers of small molecules on Ru, Rh, Ir and NiAl, derived from measurements (three are those of functionals that match molecular beams, one of them RPBE), the mean absolute error was 0.41 eV (46% of the mean size) in rev-vdW-DF2, 0.50 (55%) in r²SCAN+rVV10, 0.35 (39%) in optB88-vdW and 0.16 (18%) in RPBE. On average rev-vdW-DF2 put the 7 from the gas 0.56 eV (77%) too low, the 5 splittings on the surface 0.29 eV (31%) too low and the 3 recombinations 0.28 eV (22%) too high. In rev-vdW-DF2, 29 differences between them of over 0.2 eV (0.87 on average) were 58% off, and 86% had the right sign. So rev-vdW-DF2 missed our pass mark (0.2 eV and 25%, with differences under 50% off and 85% right in sign). RPBE met it. Trends between faces are barely tested. No measured case had a halogen, a precursor or a large ligand, or was on Mo or a silicide.", "A random 162 steps were searched again on PET-MAD alone, about three times as hard and from another seed. In rev-vdW-DF2 its top was over 0.1 eV lower (about 14% of a typical barrier) in 24, and that much higher in 11. Only 10 of the lower ones were converged saddles that lead to the products, and those were at most 0.5 eV lower.", "As a test of the program alone, VASP made r²SCAN+rVV10 single points on the same structures for 1099 steps of smaller fragments without spin. Its barriers differed from our DFT code's by a mean 0.004 eV (0.6% of their mean size), and by at most 0.03."], "outcome": "The top is a saddle that was converged on DFT's forces, with a negative curvature along its mode. DFT relaxations from its two sides gave the structures before and after it. Those could stop at 0.05 eV/Å, so either may be a shelf and no true minimum. DFT also followed that first stretch, and its top lies 0.69 eV lower in rev-vdW-DF2, though that is no converged saddle.", "top_above_the_reactants_eV": {"rev-vdW-DF2": 1.08, "r²SCAN+rVV10": 1.2, "optB88-vdW": 1.16, "RPBE": 1.16, "range": "0.12 eV, 10% of their mean size (0.12 eV without RPBE)"}, "rates": {"about": "By transition-state theory, at kT/h over the highest in free energy of the top and the two sides, with no tunnelling, diffusion or count of equivalent paths. Where two fragments meet, a constant is per site, and is to be multiplied by both coverages. The adsorbate's atoms vibrate harmonically on a rigid slab, with imaginary modes and those under 50 cm⁻¹ raised to that, which understates the entropy of what is loosely bound.", "°C": [200, 300, 400], "forward": {"rev-vdW-DF2_zero_point_change_to_the_top_eV": -0.08, "rev-vdW-DF2_prefactor_over_the_top_at_300_°C_per_s": "3.7e+12", "log10_rate_constant_per_s": {"rev-vdW-DF2": [1.9, 3.8, 5.2], "r²SCAN+rVV10": [0.6, 2.7, 4.2], "optB88-vdW": [1.0, 3.1, 4.6], "RPBE": [1.1, 3.1, 4.6], "range": [1.3, 1.1, 1.0], "range_without_RPBE": [1.3, 1.1, 1.0]}}, "backward": {"rev-vdW-DF2_zero_point_change_to_the_top_eV": -0.03, "rev-vdW-DF2_prefactor_over_the_top_at_300_°C_per_s": "2.5e+12", "log10_rate_constant_per_s": {"rev-vdW-DF2": [11.3, 11.5, 11.7], "r²SCAN+rVV10": [9.8, 10.3, 10.6], "optB88-vdW": [11.7, 11.8, 11.9], "RPBE": [11.0, 11.3, 11.4], "range": [1.9, 1.5, 1.3], "range_without_RPBE": [1.9, 1.5, 1.3]}}}, "in_rev-vdW-DF2": {"apart": {"Si2H6*": "Si to 1 Mo and 1 Si (×2); H to 1 Mo (×2)", "Br*": "Br to 1 Mo", "HBr*": "Br to 1 Mo", "SiH3SiH2*": "Si to 1 Mo and 2 Si; H to 1 Mo (×2); Si to 1 Mo and 1 Si"}, "along_the_path": {"before": {"eV_against_the_top_on_the_structures_mesh": -0.69, "parting_Si5–H8_Å": 1.61, "forming_H8–Br9_Å": 2.69, "bonded": "Si to 1 Mo and 1 Si; H to 1 Mo (×2); Si to 1 Mo and 2 Si; H to 1 Si; Br to 1 Mo"}, "top": {"eV_against_the_top_on_the_structures_mesh": 0.0, "parting_Si5–H8_Å": 2.33, "forming_H8–Br9_Å": 1.5, "bonded": "Si to 1 Mo and 1 Si; H to 1 Mo (×2); Si to 1 Mo and 2 Si; Br to 1 Mo"}, "after": {"eV_against_the_top_on_the_structures_mesh": -0.07, "parting_Si5–H8_Å": 2.51, "forming_H8–Br9_Å": 1.52, "bonded": "Si to 1 Mo; H to 1 Mo (×2); Si to 1 Mo and 2 Si; Br to 1 Mo"}}, "at_the_top": {"bonds_to_the_slab_Å": {"Si1–Mo(s)": [2.65], "Si1–Si(s)": [2.89], "H4–Mo(s)": [1.8], "Si5–Si(s)": [2.41, 2.84], "Si5–Mo(s)": [2.53], "H7–Mo(s)": [1.79], "Br9–Mo(s)": [2.73]}, "own_bonds_Å": {"Si1–H2": 1.5, "Si1–H3": 1.51, "Si1–H4": 1.73, "Si1–Si5": 2.37, "Si5–H6": 1.52, "Si5–H7": 1.84, "H8–Br9": 1.5}, "bader_charge_e": -0.52, "bader_charges_e": {"Si1": 1.64, "H2": -0.66, "H3": -0.64, "H4": -0.48, "Si5": 0.67, "H6": -0.63, "H7": -0.38, "H8": 0.15, "Br9": -0.18}, "work_function_eV": {"clean": 4.45, "with_it": 4.54}, "d_band_centre_of_the_bonded_atoms_when_clean_eV": -0.11, "largest_move_of_a_slab_atom_Å": 0.18, "wavenumbers_cm-1": "161i 43 100 108 129 155 188 212 298 325 369 391 402 463 479 593 678 697 779 914 996 1595 1636 1776 1996 2036 2083", "structure_Å": "Si1 0.00 0.00 2.39; H2 0.64 -1.20 3.03; H3 0.05 1.08 3.45; H4 1.40 0.69 1.65; Si5 -2.35 -0.09 2.06; H6 -3.08 0.38 3.30; H7 -3.92 -0.98 1.69; H8 -2.25 2.16 2.64; Br9 -2.49 3.64 2.66; Si(s) -0.86 -1.42 0.03; Mo(s) 0.82 0.60 -0.05; Si(s) -1.76 1.23 0.13; Mo(s) -3.49 -0.92 -0.04; Mo(s) -2.64 3.63 -0.08"}}, "run_times": ["a search for a fragment's poses with the learned potential PET-MAD (92 atoms): 414 s on 16 vCPUs (AMD EPYC).", "a search for a step's saddles with the learned potential PET-MAD (93 atoms): 2,419 s on 16 vCPUs (Intel Xeon).", "rev-vdW-DF2 search for a saddle and its ends in our DFT code, with the learned potential PET-MAD choosing the steps, 2 runs (93 atoms): 714 to 844 s each on 16 vCPUs (AMD EPYC, Intel Xeon).", "rev-vdW-DF2 relaxation of a slab in our DFT code (84 atoms): 23 s on 16 vCPUs (AMD EPYC).", "rev-vdW-DF2 single point on a slab in our DFT code, with a search for lower electronic states, 3 runs (84 to 93 atoms): 35 to 461 s each on 16 vCPUs (AMD EPYC, Intel Xeon).", "r²SCAN+rVV10 single point on a slab in our DFT code, with a search for lower electronic states, 2 runs (84 to 93 atoms): 251 to 354 s each on 16 vCPUs (Intel Xeon).", "optB88-vdW single point on a slab in our DFT code, with a search for lower electronic states, 2 runs (84 to 93 atoms): 52 to 63 s each on 16 vCPUs (AMD EPYC, Intel Xeon).", "RPBE single point on a slab in our DFT code, with a search for lower electronic states, 2 runs (84 to 93 atoms): 41 to 101 s each on 16 vCPUs (Intel Xeon).", "searches for saddles and their ends with a learned potential, and not DFT (93 atoms): 27 s on one shared H100.", "rev-vdW-DF2 force constants of an adsorbate by finite differences in our DFT code, 2 runs (93 atoms): 274 to 341 s each on 16 vCPUs (AMD EPYC)."]}